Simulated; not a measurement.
{"formula": "Cs2Ni3Se4", "space_group": "Fmmm", "property": "infrared spectrum", "method": {"name": "r²SCAN+rVV10, from the harmonic vibrations at Γ and the Born charges, with the response to a field in r²SCAN", "program": "dft", "known_error": "In our tests of r²SCAN on 200 measured infrared and Raman lines of 41 crystals, half of the frequencies were within 1.6% and nine in ten within 7%, soft ones worst, but no intensity was compared with a measurement."}, "notes": ["Only a few kinds of bond are examined in naming a mode's motion, so it may also stretch others.", "The lines are at their harmonic, transverse frequencies. Stability away from Γ wasn't calculated. Intensities are areas, averaged over directions and for a mole of the formula as it's written. A relative one has the largest as 100, and is null where symmetry forbids the line. Brackets give the direction of the field that is absorbed. Only the main shares of the kinetic energy are given."], "caution": "Some of these results are doubtful; see the notes after them.", "values": {"infrared_active_lines": 13, "strongest_line_cm-1": 85, "its_intensity_km_per_mol": 55.1, "total_intensity_km_per_mol": 195, "highest_polar_longitudinal_frequency_cm-1": 302, "lines": [{"frequency_cm-1": 58, "symmetry": "B1u (∥ c)", "relative_intensity": 76, "raman_active": false, "kinetic_energy": "Cs 65%, Se 24%"}, {"frequency_cm-1": 61, "symmetry": "B3g", "relative_intensity": null, "raman_active": true, "kinetic_energy": "Cs 97%"}, {"frequency_cm-1": 65, "symmetry": "Ag", "relative_intensity": null, "raman_active": true, "kinetic_energy": "Cs 100%"}, {"frequency_cm-1": 72, "symmetry": "B2g", "relative_intensity": null, "raman_active": true, "kinetic_energy": "Cs 97%"}, {"frequency_cm-1": 78, "symmetry": "B3u (∥ a)", "relative_intensity": 83, "raman_active": false, "kinetic_energy": "Cs 65%, Se 22%"}, {"frequency_cm-1": 85, "symmetry": "B2u (∥ b)", "relative_intensity": 100, "raman_active": false, "kinetic_energy": "Cs 65%, Se 21%"}, {"frequency_cm-1": 114, "symmetry": "B1u (∥ c)", "relative_intensity": 0, "raman_active": false, "kinetic_energy": "Se 79%, Ni 21%"}, {"frequency_cm-1": 115, "symmetry": "Au", "relative_intensity": null, "raman_active": false, "kinetic_energy": "Se 80%, Ni 20%"}, {"frequency_cm-1": 121, "symmetry": "B3u (∥ a)", "relative_intensity": 0, "raman_active": false, "kinetic_energy": "Ni 100%"}, {"frequency_cm-1": 143, "symmetry": "B3u (∥ a)", "relative_intensity": 0, "raman_active": false, "kinetic_energy": "Ni 85%"}, {"frequency_cm-1": 143, "symmetry": "B2u (∥ b)", "relative_intensity": 0, "raman_active": false, "kinetic_energy": "Ni 61%, Se 39%"}, {"frequency_cm-1": 146, "symmetry": "B2u (∥ b)", "relative_intensity": 0, "raman_active": false, "kinetic_energy": "Se 59%, Ni 41%"}, {"frequency_cm-1": 150, "symmetry": "B2g", "relative_intensity": null, "raman_active": true, "kinetic_energy": "Se 97%"}, {"frequency_cm-1": 152, "symmetry": "B3g", "relative_intensity": null, "raman_active": true, "kinetic_energy": "Se 97%"}, {"frequency_cm-1": 177, "symmetry": "B1g", "relative_intensity": null, "raman_active": true, "kinetic_energy": "Se 100%"}, {"frequency_cm-1": 180, "symmetry": "Ag", "relative_intensity": null, "raman_active": true, "kinetic_energy": "Se 100%"}, {"frequency_cm-1": 184, "symmetry": "B3g", "relative_intensity": null, "raman_active": true, "kinetic_energy": "Se 100%"}, {"frequency_cm-1": 228, "symmetry": "Ag", "relative_intensity": null, "raman_active": true, "kinetic_energy": "Se 100%"}, {"frequency_cm-1": 255, "symmetry": "Au", "relative_intensity": null, "raman_active": false, "kinetic_energy": "Ni 80%, Se 20%", "motion": "stretches Ni–Se"}, {"frequency_cm-1": 257, "symmetry": "B1u (∥ c)", "relative_intensity": 0, "raman_active": false, "kinetic_energy": "Ni 79%, Se 21%", "motion": "stretches Ni–Se"}, {"frequency_cm-1": 276, "symmetry": "B1u (∥ c)", "relative_intensity": 35, "raman_active": false, "kinetic_energy": "Ni 65%, Se 35%", "motion": "stretches Ni–Se"}, {"frequency_cm-1": 285, "symmetry": "B3u (∥ a)", "relative_intensity": 29, "raman_active": false, "kinetic_energy": "Ni 78%, Se 22%", "motion": "stretches Ni–Se"}, {"frequency_cm-1": 285, "symmetry": "B2u (∥ b)", "relative_intensity": 28, "raman_active": false, "kinetic_energy": "Ni 79%, Se 21%", "motion": "stretches Ni–Se"}, {"frequency_cm-1": 302, "symmetry": "B2u (∥ b)", "relative_intensity": 0, "raman_active": false, "kinetic_energy": "Ni 83%, Se 17%", "motion": "stretches Ni–Se"}]}, "structure": {"cell": {"a": 6.156, "b": 10.51, "c": 14.463}, "sites": [["Cs", "8i", 0, 0, 0.34], ["Ni", "4a", 0, 0, 0], ["Ni", "8e", 0.25, 0.25, 0], ["Se", "16m", 0, 0.1676, 0.1046]], "relaxed_in": "r²SCAN+rVV10", "starting_structure": "a calculated one from the Materials Project"}, "ground_state": {"method": "r²SCAN+rVV10", "program": "dft", "energy_above_hull_meV_per_atom": 0, "magnetic_order": "none"}, "notes_on_the_results": {"notes": ["By symmetry, the optical modes are 3Ag + B1g + 2B2g + 3B3g, seen in Raman spectra alone; 4B1u + 5B2u + 4B3u, seen in infrared spectra alone; and 2Au, seen in neither.", "The second strongest line, at 78 cm⁻¹, is 83% as strong as the strongest, so a small error could make them change places.", "The Born charges, as means over directions and each element's atoms, are 1.46 for Cs, 0.03 for Ni and −0.75 for Se. A line's dipole needn't follow from the mean Born charges, since their principal values run from −0.43 to 0.36 for Ni.", "The remaining notes are on the crystal's structure and ground state.", "At its size, the gap in r²SCAN+rVV10 is typically 20 to 40% too narrow, by our tests, and can be under half the real one."]}, "run_times": {"this_property": ["r²SCAN+rVV10 finite-difference Γ-point phonons with their ground state (9 atoms, 5×5×5 k-mesh): 92 s on 16 vCPUs (Intel Xeon).", "r²SCAN DFPT permittivity and Born charges with their ground state (9 atoms, 5×5×5 k-mesh, further k-points of its own for the field's response): 22 s on 16 vCPUs (AMD EPYC).", "Together these used 30 vCPU-minutes."]}}